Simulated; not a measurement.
{"formula": "Ca4ZnCoSi4O14", "space_group": "P-4", "property": "band gap and magnetic moments under pressure", "method": {"name": "r²SCAN+U (U = 2.3 eV on Co), from cells of slightly less and more volume with the shape and atoms relaxed, at 0 K", "program": "dft", "known_error": "In our tests of r²SCAN on nine mostly stiff crystals without moments, the gap's dE/d ln V was on average 1.0 eV from the measured one and its dE/dP 7 meV per GPa, though a soft crystal's error per GPa can be many times that, and those tests say nothing of a magnet's slopes."}, "notes": ["The remaining notes are on the crystal's structure and ground state.", "In our tests on oxides, the gap in r²SCAN with a U missed measured ones by 0.5 eV on average, and was about as often too wide as too narrow.", "r²SCAN+U can choose the wrong magnetic order, or give one to a crystal that really has none."], "caution": "Some of these results are doubtful; see the notes after them.", "values": {"gap_slope_with_pressure_meV_per_GPa": 5.1, "gap_slope_with_log_volume_eV": -0.5, "least_direct_gap_slope_with_log_volume_eV": -0.3, "log_moment_slope_with_log_volume": 0.0, "hydrostatic_bulk_modulus_GPa": 98.0}, "structure": {"cell": {"a": 7.821, "c": 4.997}, "sites": [["Ca", "4h", 0.1682, 0.3311, 0.4977], ["Zn", "1a", 0, 0, 0], ["Co", "1c", 0.5, 0.5, 0], ["Si", "4h", 0.1403, 0.6414, 0.9321], ["O", "2g", 0, 0.5, 0.8157], ["O", "4h", 0.0807, 0.8148, 0.7785], ["O", "4h", 0.1424, 0.6419, 0.2517], ["O", "4h", 0.3137, 0.5834, 0.7768]], "relaxed_in": "r²SCAN+U (U = 2.3 eV on Co)", "starting_structure": "a calculated one from the Alexandria database"}, "ground_state": {"method": "r²SCAN+U", "program": "dft", "energy_above_hull_meV_per_atom": 11, "band_gap_eV": 3.61, "magnetic_order": "ferromagnetic", "kind_of_order_is_decided_in_this_method": false}, "notes_on_the_results": {"notes": ["With 2% less and more volume (steps of 0.02 in ln V), and the shape and atoms relaxed, in the same magnetic order, the pressure changes by +2.06 and −1.87 GPa, which is a bulk modulus of 98.0 GPa. Each 1% of volume changes a by 0.31% and c by 0.38%.", "The r²SCAN+U gap changes by +7 meV when squeezed and by −13 meV when stretched, so dE/d ln V is −0.50 eV and dE/dP is 5.1 meV per GPa. The two sides differ, so that slope is rough.", "The least direct gap changes by +4 meV when squeezed and by −8 meV when stretched, so its dE/d ln V is −0.30 eV and its dE/dP is 3.1 meV per GPa. The two sides differ, so that slope is rough.", "The integral of the spin density's size, which is 0.13 μB per atom, changes by −0.01% when squeezed and by 0.00% when stretched, so d ln m/d ln V is 0.00. The net moment doesn't change.", "A slope of under 1 eV in the volume is within the method's error, so even its sign is unsure.", "The remaining notes are on the crystal's structure and ground state.", "The magnetic order is undecided, since the lowest states are too close to rank with confidence."]}, "run_times": {"this_property": ["r²SCAN+U relaxation in a fixed cell, 5 runs (24 atoms, 128 k-points, spin-polarised): from 35 s (2 steps) to 68 s (5 steps) on 16 vCPUs (AMD EPYC), summing to 4.4 min.", "r²SCAN+U single point with band energies, 3 runs (24 atoms, 128 k-points, spin-polarised): from 27 s to 35 s (both of those: bands at 33 k-points) on 16 vCPUs (AMD EPYC), summing to 90 s.", "Together these used 94 vCPU-minutes."]}}